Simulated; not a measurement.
{"formula": "CaP2O6", "space_group": "Cc", "property": "point defect", "of": {"defect": "S on O's site", "site": ["O", "4a", 0.3172, 0.4007, 0.3732]}, "method": {"name": "HSE06 supercell at one k-point, with the atoms held where r²SCAN left them after a search in PBEsol, and corrected for its size", "program": "VASP 6.6.1, with our DFT code for the band gap and the permittivities, and pydefect 0.10.1 for the correction"}, "notes": ["Charges from +2 to −2 were calculated, in a supercell of 144 atoms whose images lie 13.5 Å apart. There, at one mean-value k-point, away from Γ, VASP relaxed 19 defect structures with PBEsol, and then, with r²SCAN, the best at each charge that the defect held. A relaxation stops, often at its first step in the second functional, once it is predicted to gain under 4 meV more in the first or 8 meV in the second, and that gain is counted. One that runs out of steps may have up to 50 meV left. The size correction (after Kumagai and Oba) uses a static permittivity of 5.8 to 13.6 by axis. Of three sites it is on the one that is lowest at a charge of 0, by 0.20 and 0.79 eV in PBEsol. Its other charges were started only there, and on another site its levels may differ. Of the 24 sites that O has, only three were calculated.", "An electron that might trap itself beside it wasn't sought. Only the nearest neighbours are listed, so longer bonds may be left out.", "The remaining notes are on the crystal's structure and ground state.", "A real form can lie above another if it is made at high pressure or temperature. DFT can also misrank two forms, as r²SCAN puts rutile above anatase, and hcp Co above bcc.", "The gap in r²SCAN is typically 20 to 30% too narrow, by our tests."], "caution": "Some of these results are doubtful; see the notes after them.", "values": {"host_band_gap_eV": 7.69, "stable_charges": null, "transition_levels": [{"charges": "+2/0", "above_valence_band_eV": 1.47, "below_conduction_band_eV": 6.23}, {"charges": "0/-2", "above_valence_band_eV": null, "below_conduction_band_eV": null}]}, "structure": {"cell": {"a": 13.694, "b": 20.015, "c": 6.757, "beta": 94.62}, "sites": [["Ca", "4a", 0, 0.0526, 0], ["Ca", "4a", -0.0005, 0.432, 0.508], ["Ca", "4a", 0.2429, 0.3096, 0.5157], ["Ca", "4a", 0.2569, 0.1919, 0.9923], ["P", "4a", 0.0733, 0.2939, 0.1738], ["P", "4a", 0.0854, 0.1681, 0.6642], ["P", "4a", 0.1696, 0.0703, 0.3736], ["P", "4a", 0.1854, 0.4452, 0.8353], ["P", "4a", 0.3173, 0.445, 0.1964], ["P", "4a", 0.3497, 0.0674, 0.6288], ["P", "4a", 0.4196, 0.1774, 0.3646], ["P", "4a", 0.4368, 0.3131, 0.8367], ["O", "4a", 0.0163, 0.2299, 0.2362], ["O", "4a", 0.0295, 0.3059, 0.951], ["O", "4a", 0.0558, 0.3516, 0.3047], ["O", "4a", 0.0768, 0.146, 0.873], ["O", "4a", 0.1029, 0.0159, 0.2922], ["O", "4a", 0.109, 0.4895, 0.9065], ["O", "4a", 0.1126, 0.1048, 0.5414], ["O", "4a", 0.1565, 0.2236, 0.6451], ["O", "4a", 0.1522, 0.3902, 0.6963], ["O", "4a", 0.1785, 0.2745, 0.1696], ["O", "4a", 0.2069, 0.1196, 0.2351], ["O", "4a", 0.2505, 0.4124, 0.0183], ["O", "4a", 0.2586, 0.0347, 0.502], ["O", "4a", 0.2658, 0.4856, 0.7288], ["O", "4a", 0.3183, 0.1124, 0.7867], ["O", "4a", 0.3172, 0.4007, 0.3732], ["O", "4a", 0.3396, 0.2787, 0.8297], ["O", "4a", 0.3515, 0.2301, 0.4209], ["O", "4a", 0.4037, 0.1073, 0.4674], ["O", "4a", 0.4174, 0.0121, 0.6981], ["O", "4a", 0.4175, 0.4629, 0.1406], ["O", "4a", 0.4217, 0.1623, 0.1483], ["O", "4a", 0.4393, 0.3802, 0.745], ["O", "4a", 0.4789, 0.3134, 0.0656]], "relaxed_in": "r²SCAN", "starting_structure": "a measured one from the Crystallography Open Database"}, "ground_state": {"method": "r²SCAN", "program": "our DFT code", "energy_above_hull_meV_per_atom": 18, "magnetic_order": "none"}, "notes_on_the_results": {"notes": ["VASP then ran HSE06 on five of the defect's structures and on the perfect cell, with the atoms held. Those are the states that were stable in r²SCAN or might become so, and the hybrid hasn't tested any other charge. The valence-band top is the perfect cell's highest level, moved by r²SCAN's step from its k-point to the true top, and the gap of 7.7 eV is HSE06's by our DFT code.", "The study in r²SCAN has these doubts. At a charge of −2, but for the move of the conduction-band bottom to HSE06's, electrons are bound hardly more deeply than in the perfect crystal, if at all, and may lie on the host. So that charge isn't counted. Whether a charge more negative than 0 is stable isn't known, since that turns on an energy that this method can't give. The hybrid ran only on its structures, so a level beside a charge of −2 isn't settled here either.", "As the Fermi level rises through the gap, the defect's charge seems to go from +2 to 0, then −2. (+2/0) lies 1.47 eV above the valence-band top and 6.23 eV below the conduction-band bottom. It takes more than one electron at once, but there the charge +1 lies 0.07 eV higher, so near that a negative U isn't shown. (0/−2) isn't settled, and came out 6.04 eV above the valence-band top and 1.66 eV below the conduction-band bottom. It takes more than one electron at once (negative U), and there the charge −1 lies 0.88 eV higher.", "Counting from the valence-band top, the study from r²SCAN's energies, in the same gap, has (+2/+1) at 1.27 eV; (+1/0) at 1.49 eV; (0/−2) at 5.96 eV. Not all of that study's levels are settled.", "At a charge of 0, it has 1 P at 1.92 Å and 2 Ca at 2.67 to 2.75 Å, where O had 1 P at 1.49 Å and 2 Ca at 2.33 to 2.74 Å, and lies 0.4 Å off the site. At a charge of −2, it has 1 P at 2.03 Å and 2 Ca at 2.53 to 2.68 Å, where O had 1 P at 1.49 Å and 2 Ca at 2.33 to 2.74 Å, and lies 0.4 Å off the site, and 2 O atoms have moved 0.8 to 1.1 Å off their sites. At a charge of +2, it has 1 O at 1.67 Å, where O had 1 P at 1.49 Å (of which 1 P is now 2.07 Å away), and lies 0.9 Å off the site, and 3 O atoms have moved 0.9 to 1.2 Å off their sites.", "At a charge of +2 at least one starting structure didn't settle, or rearranged the whole cell, and is left out.", "HSE06 often makes so wide a gap too narrow, by a few tenths of an eV or, in the widest, by over 2 eV, so levels may lie further from one edge or both than is given, and one just inside the true gap may be missed.", "The remaining notes are on the crystal's structure and ground state.", "The crystal lies 18 meV per atom above another structure of this formula, a measured one (COD 4000621) in space group Cc too but with its atoms arranged differently."], "on_the_method": {"known_error": "This sort of defect wasn't checked systematically, but donors' levels deeper than 0.1 eV were 0.3 eV from measured ones on average, and anion vacancies' 0.5 eV."}}, "run_times": {"this_property": ["Our DFT code, r²SCAN single point (72 atoms, 12 k-points): 14 s on 16 vCPUs (AMD EPYC).", "Our DFT code, HSE06 single point with band energies (72 atoms, 6 k-points, bands at 1 k-point): 6.5 min on 32 vCPUs (AMD EPYC).", "Our DFT code, r²SCAN single point with band energies (72 atoms, 24 k-points, bands at 4 k-points): 42 s on 16 vCPUs (AMD EPYC).", "Our DFT code, r²SCAN DFPT Γ-point phonons, permittivity and Born charges with their ground state (72 atoms, 12 k-points, further k-points of its own for the field's response): 9.6 min on 16 vCPUs (AMD EPYC).", "pydefect, finite-size charge corrections, 22 runs: 2 to 3 s each on 4 vCPUs, summing to 54 s.", "Its runs, timed or not, include those on the perfect crystal, and the semilocal search for the defect's structures."]}}